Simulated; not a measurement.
{"property": "adsorption energy", "adsorbate": "GeH2", "adsorbate_name": "germylene", "adsorbate_formula": "H2Ge", "surface": "α-cristobalite SiO₂(101) with 4.9 single silanols per nm²", "series": ["Adsorption of GeH2 on the metals, nitrides and oxides that meet in selective deposition, changing the surface"], "definition": "The energy of the slab with one adsorbate, less those of the relaxed clean slab and the free adsorbate, so that a negative one means binding. It has no zero-point, thermal or spin–orbit term.", "method": "Plane-wave PAW DFT, with a dipole correction and Gaussian smearing of 0.01 eV, extrapolated to none. r²SCAN+rVV10 relaxed the slabs at a cutoff of 570 eV with the Γ point. rev-vdW-DF2, RPBE-D3, HSE06-D3 and ωB97M-V are self-consistent single points on those structures, at 510 eV (570 for ωB97M-V). D3 is the dftd3 library's, with zero damping for RPBE and Becke–Johnson damping for HSE06. The free adsorbate is in a box, at Γ. The DFT code's cutoffs are the middle of a smooth edge, and its single points have its search for lower electronic states. The slab's runs have no spin, and that with the adsorbate was tested for a magnetic state.", "slab": "The slab was cut from the bulk crystal, with two sheets of tetrahedra. Its lowest layers are held at the bulk's places, and their cut bonds are capped with H. Its top was annealed with the learned potential PET-MAD-S 1.6, and r²SCAN+rVV10 then chose among several forms. Its cell has 64 O, 32 Si and 16 H, and one adsorbate on one side, which is 0.61 per nm².", "search": "The learned potential PET-MAD with D3 proposed poses from 80 starts and 24 further moves, and a second search proposed other sites for a product. DFT took a few steps in 10 trials, and went on to relax 5. The search was for the whole molecule, and didn't look for its reactions, whose products may lie much lower. Starts were put in contact, so a barrier may lie between the gas and a structure here.", "known_errors": "Against 14 measured energies of small molecules on hydroxylated silica, r²SCAN+rVV10 failed our check. It missed them by 0.51 eV on average (95% of their mean), mostly binding too strongly, and changes between like cases by 0.30 eV (326%). The other methods' errors in the energies were 83% in rev-vdW-DF2, 78% in RPBE-D3, 101% in HSE06-D3 and 93% in ωB97M-V. All but one of those cases set a powder against the best site of a small patch of glass, which has deep hollows and strained Si. They leave out additions across a Si–O bond, by a rule made after the first results. On quartz, the one crystal, r²SCAN+rVV10's error was 5%. None of those adsorbates had Ge. In 76 adsorptions of molecules on silicon and, less often, its oxide and nitride, mostly weak ones, the mean differences from our values corrected to CCSD(T) were 8% (0.05 eV) for r²SCAN+rVV10, 10% for rev-vdW-DF2, 12% for ωB97M-V, 15% for RPBE-D3 and 17% for HSE06-D3. In 70 random cases, two searches that were at least as thorough as this one differed by over 0.05 eV in five (by up to 1.2 eV, or about 50%), and in a sixth only one of them found a minimum with the molecule whole. So a lower structure is missed in a few per cent or more. In 25 cases, 1.3 to 2 times the area moved the energy by 0.02 eV on average (1%), and 0.19 at most. In 27 cases on nine crystalline faces, a slab half as thick again moved it by 0.01 eV on average (1%) and 0.08 at most, but on rutile TiO₂(110) the thickness moved it by up to 0.3 eV (12%).", "adsorption_energy_eV": {"r²SCAN+rVV10": -0.99, "rev-vdW-DF2": -0.83, "RPBE-D3": -0.67, "HSE06-D3": -1.0, "ωB97M-V": -0.83}, "agreement": "The 5 functionals agree on the sign. They span 0.33 eV, or 33% of r²SCAN+rVV10's value.", "lower_product_from_another_start": {"about": "So in r²SCAN+rVV10 the whole adsorbate is at best metastable. The barrier to this wasn't calculated and may be high, and other products may lie lower.", "binding": "It has become GeH3O (with OH from the slab, bonded to the surface's Si). Within the slab 1 Si–O bond opened.", "energy_from_the_same_zero_eV": {"r²SCAN+rVV10": -1.02, "rev-vdW-DF2": -0.81, "RPBE-D3": -0.75, "HSE06-D3": -1.04, "ωB97M-V": -0.71}}, "in_r²SCAN+rVV10": {"geometry": {"about": "A bond here is a distance within 0.4 Å of the sum of two covalent radii, or 0.3 Å with H.", "binding": "Its Ge is bonded to 1 O of the surface.", "bonds_to_the_surface": {"adsorbate Ge (which had bonds to 2 H) to surface O (which had bonds to 1 H and 1 Si)": {"ang": [2.15], "bond_index_ICOBI": [0.39]}}, "height_of_its_lowest_Ge_over_the_outermost_O_ang": 1.09, "its_most_changed_bonds_free_and_adsorbed_ang": {"Ge–H": [[1.584, 1.564], [1.584, 1.565]]}, "angles_free_and_adsorbed_deg": {"at its bonded Ge": [[90.3], [96.1]]}, "largest_move_in_the_slab_but_for_H_ang": {"O": 0.44}, "shortest_distance_to_its_periodic_images_ang": 11.22}, "parts_of_the_energy_eV": {"straining_the_slab": 0.31, "straining_the_adsorbate": 0.03, "joining_the_two_in_those_shapes": -1.33}, "rVV10's_term_within_the_whole_eV": -0.14, "bader_charges_e": {"net_on_the_adsorbate's_atoms": 0.04, "at_its_closest_bonds_before_and_after": {"adsorbate Ge (which had bonds to 2 H)": [0.79, 0.79], "surface O (which had bonds to 1 H and 1 Si)": [-1.46, -1.45]}}, "dipole_of_the_free_adsorbate_debye": 0.22, "shift_of_the_vacuum_level_on_adsorption_eV": 0.13, "vibrations": {"about": "Harmonic and unscaled. The slab is fixed but for atoms bonded to the adsorbate (unless 6.5 or more times as heavy as their partner), so some modes are partly the slab's. The zero-point change is with all of it fixed. The adsorbed list has only modes with over 12% of their kinetic energy on the adsorbate, so it may lack the Ge–O stretching against the surface, in which mostly the slab's lighter atom moves. Modes against the surface are rough, and those under 100 cm⁻¹ aren't listed.", "free_per_cm": [1919, 1908, 938], "adsorbed_per_cm": [1980, 1963, 907, 710, 635, 598, 174, 127], "change_of_zero_point_energy_on_adsorption_eV": 0.11}, "other_relaxed_structures": [{"binding": "Its Ge is near enough to the surface's O for a long or partial bond.", "closest_bonds": ["adsorbate Ge (which had bonds to 2 H) to surface O (which had bonds to 2 Si), 2.28 Å"], "energy_from_the_same_zero_eV": -0.68}], "structure": {"about": "In Å, from the slab's nearest atom, with z along the outward normal.", "cell_ang": [[12.857, 0.0, 0.0], [-2.052, 12.692, 0.0], [0.0, 0.0, 25.0]], "adsorbate": ["Ge -1.44 0.77 1.40", "H -2.24 -0.57 1.28", "H -0.49 0.30 2.55"], "nearest_atoms_of_the_slab": ["O 0.00 0.00 0.00", "H -0.78 2.97 0.66", "H 0.92 0.14 0.28", "H -3.16 2.65 0.56", "O -1.77 -0.96 -1.74", "O -4.30 -1.14 -1.06", "O -0.16 3.70 0.42", "Si -3.25 -0.36 -2.01", "Si -0.23 -0.59 -1.54", "O -3.12 1.21 -1.67", "O -3.75 3.18 -0.01"]}}, "orbital_levels_from_the_vacuum_eV": {"about": "A thin slab's edges differ from a thick crystal's, and may be those of either face. An empty level within 1.2 eV of the vacuum is left out.", "r²SCAN+rVV10": {"clean_slab_over_the_whole_zone": {"highest_filled": -8.31, "lowest_empty": -1.59}, "free_adsorbate": {"highest_filled": -6.16, "lowest_empty": -3.69}, "with_the_adsorbate_on_the_mesh": {"highest_filled": -6.07, "lowest_empty": -2.23, "shares_of_those_on_the_adsorbate": [0.71, 0.58]}}, "HSE06": {"clean_slab_over_the_whole_zone": {"highest_filled": -9.17, "lowest_empty": -1.4}, "free_adsorbate": {"highest_filled": -6.57, "lowest_empty": -3.39}, "with_the_adsorbate_on_the_mesh": {"highest_filled": -6.47, "lowest_empty": -1.95, "shares_of_those_on_the_adsorbate": [0.71, 0.59]}}}, "runs_below": "They are those on the slab with its adsorbate, and any that ran out of memory. The references' had like inputs, and are left out with their warnings. The first steps were stopped after six on purpose, which the DFT code can call a failure.", "run_times": ["search for poses with the learned potential PET-MAD-S 1.6.0 and D3 (115 atoms): 1,093 s on 16 vCPUs (AMD EPYC).", "r²SCAN+rVV10 first steps from several poses in the DFT code, 3 runs (115 atoms): 190 to 357 s each on 8 vCPUs (AMD EPYC, Intel Xeon).", "r²SCAN+rVV10 relaxation, 5 runs (115 atoms): 92 to 250 s each on 8 vCPUs (AMD EPYC, Intel Xeon).", "relaxations with a learned potential, and not DFT (115 atoms): 14 s on one shared H100.", "r²SCAN+rVV10 forces at displaced structures, for vibrations, in the DFT code (115 atoms): 1,190 s on 8 vCPUs (AMD EPYC).", "r²SCAN+rVV10 single point, 4 runs (115 atoms): 113 to 219 s each on 8 vCPUs (AMD EPYC).", "rev-vdW-DF2 and RPBE single points, 2 runs (115 atoms): 44 to 46 s each on 8 vCPUs (AMD EPYC).", "HSE06 single point, 2 runs (115 atoms): 13 to 17 s each on one H200.", "ωB97M-V single point, 2 runs (115 atoms): 16 to 21 s each on one H200."]}